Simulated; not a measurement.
{"formula": "Mg11Pd4Pt9", "space_group": "Cmmm", "property": "plasma frequency and Fermi velocity", "method": {"name": "r²SCAN", "program": "The DFT code and BoltzTraP2 26.3.1", "known_error": "In our tests on 28 metals, its plasma frequencies missed the measured ones by 13% in the median and were mostly too high, most of all in the magnets Fe and FeSn, at 1.7 and 2.6 times the measured."}, "notes": ["BoltzTraP2 interpolated the bands from 679 irreducible k-points. The sums over the Fermi surface are at 300 K, without spin–orbit coupling. The plasma frequency is Drude's, unscreened. All electrons are taken to have one mean free path λ, which isn't calculated. Correlations that make electrons heavier are left out."], "values": {"plasma_frequency_eV": 4.87, "rms_fermi_velocity_1e5_m_per_s": 8.06, "resistivity_times_mean_free_path_1e-16_ohm_m2": 17.5, "lowest_plasma_frequency_eV": 3.93, "highest_plasma_frequency_eV": 6.19, "resistivity_times_mean_free_path_along_best_axis_1e-16_ohm_m2": 10.8, "resistivity_times_mean_free_path_along_worst_axis_1e-16_ohm_m2": 26.1}, "structure": {"cell": {"a": 14.051, "b": 17.95, "c": 2.969}, "sites": [["Mg", "2a", 0, 0, 0], ["Mg", "4g", 0.2188, 0, 0], ["Mg", "4i", 0, 0.1853, 0], ["Mg", "4i", 0, 0.367, 0], ["Mg", "8p", 0.2329, 0.1719, 0], ["Pd", "8q", 0.161, 0.4212, 0.5], ["Pt", "2c", 0.5, 0, 0.5], ["Pt", "8q", 0.1098, 0.0921, 0.5], ["Pt", "8q", 0.1205, 0.2681, 0.5]], "relaxed_in": "r²SCAN", "starting_structure": "a calculated one from the Alexandria database"}, "ground_state": {"method": "r²SCAN", "program": "dft", "energy_above_hull_meV_per_atom": 53, "magnetic_order": "none"}, "notes_on_the_results": {"notes": ["The plasma frequency is 6.19 eV along c, 4.16 along b and 3.93 along a, with a root mean square of 4.87. On their own k-mesh, these sums have 0.22 states per eV and atom at the Fermi level.", "The resistivity times λ is 10.8 × 10⁻¹⁶ Ω m² along c, 24.8 along b and 26.1 along a, with a harmonic mean of 17.5."]}, "run_times": {"this_property": ["r²SCAN single point with band energies, 8 runs (24 atoms, 126 k-points): from 18 s (bands at 108 k-points) to 1.9 min (bands at 320 k-points) on 16 vCPUs, summing to 8.3 min.", "BoltzTraP2, band interpolation and Boltzmann transport, 4 runs (24 atoms, 18 bands): from 6 s (47 irreducible k-points) to 14 s (679 irreducible k-points) on 4 vCPUs (AMD EPYC), summing to 41 s.", "Together these used 2.3 vCPU-hours."]}}